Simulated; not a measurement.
{"formula": "SrPd4In2", "space_group": "I4/mcm", "property": "electric field gradients and quadrupole couplings", "method": {"name": "r²SCAN", "program": "our DFT code", "known_error": "In our tests on 74 crystals, 83 quadrupole couplings of various elements lay typically 10% from the measured ones, and within 25% four times in five, though small ones can be far off."}, "notes": ["The gradients are for atoms at rest. Vzz is the tensor's principal value of largest size. A coupling is the size of eQVzz/h, for the isotope's tabulated quadrupole moment Q (Stone, IAEA, INDC(NDS)-0833, 2021).", "Spin–orbit coupling is left out, which can move the gradients at and beside In. In our tests it moved some heavy elements' by next to nothing, and Bi's in Bi₂Se₃ by over half.", "The gradient at Pd is what is left of large parts that cancel. In our repeats of gradients over 0.3 × 10²¹ V/m² that passed our other checks, our DFT code's and VASP's sizes differed by over a quarter at 3 of 36 sites of Pd and 12 of 55 of Pt."], "caution": "Some of these results are doubtful; see the notes after them.", "structure": {"cell": {"a": 8.163, "c": 8.512}, "sites": [["Sr", "4a", 0, 0, 0.25], ["Pd", "16l", 0.1458, 0.6458, 0.1643], ["In", "8h", 0.3487, 0.8487, 0]], "relaxed_in": "r²SCAN", "starting_structure": "a guess, made by putting other elements into another crystal's structure, and relaxing or resizing it with learned potentials"}, "values": {"sites": {"Sr": {"Vzz_1e21_V_per_m2": 9.88, "asymmetry": 0.0, "isotope": "87Sr", "quadrupole_coupling_size_MHz": 72.8, "highest_NQR_line_MHz": 12.1}, "Pd": {"Vzz_1e21_V_per_m2": 6.38, "asymmetry": 0.48, "isotope": "105Pd", "quadrupole_coupling_size_MHz": 102, "highest_NQR_line_MHz": 29.4}, "In": {"Vzz_1e21_V_per_m2": 11.6, "asymmetry": 0.14, "Vzz_axis": "at right angles to c", "isotope": "115In", "quadrupole_coupling_size_MHz": 216, "highest_NQR_line_MHz": 35.9}}}, "ground_state": {"method": "r²SCAN", "program": "our DFT code", "energy_above_hull_meV_per_atom": 6, "magnetic_order": "none"}, "notes_on_the_results": {"notes": ["Among the atoms of In, Vzz lies along 2 different directions.", "By Löwdin's projections, In's p orbital along the axis of Vzz holds 0.64 electrons, and the two across it 0.73 each on average. These counts move charge from anions to cations, so they compare only between sites with like neighbours, and to about 0.03 electron. In our tests an imbalance of under 0.2 electron followed the gradient poorly.", "At Sr and Pd, a coarser mesh of k-points may change the gradient by up to a quarter, or by 0.04 × 10²¹ V/m² where it is small."]}, "run_times": {"this_property": ["Our DFT code, r²SCAN single point with electric field gradients (14 atoms, 9×9×9 k-mesh): 12 s on 16 vCPUs (AMD EPYC).", "Our DFT code, r²SCAN single point with electric field gradients (14 atoms, 7×7×7 k-mesh): 23 s on 4 vCPUs (AMD EPYC).", "Our DFT code, r²SCAN single point (14 atoms, 7×7×7 k-mesh): 37 s on 4 vCPUs (AMD EPYC).", "Together these used 7.2 vCPU-minutes."]}}